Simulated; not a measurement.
{"formula": "Ag3SiF7", "space_group": "Cm", "property": "spontaneous polarisation and its reversal", "method": {"name": "r²SCAN, by the Berry phase along a path from a relaxed non-polar structure, at 0 K", "program": "The DFT code, with our own scripts for that structure, the path, the branch and the barrier", "known_error": "In our tests on 22 ferroelectric phases, the polarisation at 0 K was typically 28% from the one measured at finite temperature and usually too high, by half or more in all five with barriers under 5 meV per atom. At worst it was 6.6 times the measured one in SrBi₂Ta₂O₉ and 3.5 times in Sn₂P₂S₆, or 1.9 and 2.3 times other published values, which we took up only after seeing those misses. No measurement tests the barrier or the field."}, "notes": ["The polarisation is the change from the reference, a non-polar structure halfway to the reversed crystal, on the one branch that the Berry phase follows over 6 points of a path from there to the crystal, which are interpolated and not relaxed. It is the charge that this route carries, and one that moves other atoms, or turns whole molecules, can give another size or the opposite sign.", "The components add as vectors along the cell's oblique axes, and so aren't projections.", "The reference was relaxed with its symmetry held, and is given with its own axes, origin and order of sites.", "The shifts of the crystal's sites run from the reference to the crystal, and are measured from the mean of the F atoms.", "The ideal field comes from the path's steepest slope of the energy against the polarisation, with the whole crystal turning over at once. Real crystals switch at far lower fields, by moving the walls between domains, if they don't break down first.", "References were sought only in the crystal's primitive cell. An antipolar order that needs a larger cell wasn't tried, and could lie far lower, even below the crystal.", "The remaining notes are on the crystal's structure and ground state.", "r²SCAN puts Cu's and Ag's filled d levels too high, so such a compound's gap is typically 1 to 2 eV too narrow, and can close."], "caution": "Some of these results are doubtful; see the notes after them.", "structure": {"cell": {"a": 7.152, "b": 7.198, "c": 5.945, "beta": 111.52}, "sites": [["Ag", "2a", 0, 0, 0], ["Ag", "4b", 0.0599, 0.2254, 0.4437], ["Si", "2a", 0.5027, 0, 0.9668], ["F", "2a", -0.0767, 0, 0.5881], ["F", "2a", 0.3993, 0, 0.1877], ["F", "2a", 0.6093, 0, 0.7573], ["F", "4b", 0.168, 0.3337, 0.1284], ["F", "4b", 0.3427, 0.1677, 0.8193]], "relaxed_in": "r²SCAN", "starting_structure": "a calculated one from the Alexandria database"}, "values": {"spontaneous_polarisation_μC_per_cm2": 19.6, "switching_barrier_upper_bound_meV_per_atom": 19.2, "polar_well_depth_upper_bound_meV_per_atom": 18.2, "ideal_switching_field_upper_bound_MV_per_cm": 46.2, "its_components_along_the_axes_μC_per_cm2": {"a": 12.2, "c": -11.5}, "quanta_between_branches_μC_per_cm2": {"a": 80.5, "c": 66.9}, "shifts_along_the_polarisation_Å": {"Ag1": -0.01, "Ag2": 0.62, "Si": 0.17, "F1": -0.9, "F2": 0.52, "F3": -0.22, "F4": 0.12, "F5": 0.18}, "reference_band_gap_eV": 1.54, "reference_energy_above_the_crystal_meV_per_atom": 18.2, "reference_structure": {"space_group": "C2/m", "cell": {"a": 6.563, "b": 8.695, "c": 5.158, "beta": 99.27}, "sites": [["Ag", "2a", 0, 0, 0], ["Ag", "4h", 0, 0.2515, 0.5], ["Si", "2b", 0, 0.5, 0], ["F", "2c", 0, 0, 0.5], ["F", "4i", 0.3669, 0, 0.2574], ["F", "8j", 0.1608, 0.362, 0.1462]]}}, "ground_state": {"method": "r²SCAN", "program": "dft", "energy_above_hull_meV_per_atom": 26, "magnetic_order": "none"}, "notes_on_the_results": {"notes": ["The path has a hump, 58% of the way from the crystal to the reference. It may be far smaller or absent on a better path, and another route could be easier. Without the hump, the barrier would be the reference's own height.", "The path has a gap at every point that was calculated.", "The remaining notes are on the crystal's structure and ground state.", "The crystal's relaxation moved far from the starting structure."]}, "run_times": {"this_property": ["r²SCAN relaxation, 2 runs (11 atoms, 75 k-points): 12 s (2 steps) and 29 s (12 steps) on 4 vCPUs (AMD EPYC).", "r²SCAN relaxation (11 atoms, 288 k-points, 2 steps): 11 s on 16 vCPUs (AMD EPYC).", "r²SCAN single point with band energies (11 atoms, 75 k-points, bands at 125 k-points): 7 s on 16 vCPUs (AMD EPYC).", "r²SCAN single point with band energies (11 atoms, 75 k-points, bands at 10 k-points): 10 s on 4 vCPUs (AMD EPYC).", "r²SCAN single point with Berry-phase polarisation, 6 runs (11 atoms, 7×7×7 k-mesh): 65 s to 1.7 min each on 4 vCPUs (AMD EPYC), summing to 7.9 min.", "Together these used 40 vCPU-minutes."]}}